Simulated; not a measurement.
{"material": "amorphous Pr₀.₇Al₀.₃O₁.₅ on GaN", "family": "amorphous insulators on GaN and silicon carbide", "design": {"channel": "GaN", "host": "Pr", "guest": "Al", "share": 0.3, "nitrogen": 0}, "what": "one periodic stack of amorphous Pr₀.₇Al₀.₃O₁.₅ and GaN(0001), with two interfaces", "formula": "Al12Ga120Pr28H18N120O69", "method": "Quenched from the melt with the learned potential PET-MAD, and partly relaxed in r²SCAN (our DFT code) with the channel's inner planes held. The barriers use this stack's line-up, HSE06 edges for the channel, and dielectric-dependent PBE0 edges for the vibrating glass. The channel is two mirrored halves, whose backs are capped with hydrogen and face each other across a gap.", "check_against_measurements": {"summary": "Barriers for holes were compared with 18 photoemission values from three groups, mostly of simple oxides on GaN. A change of insulator within one group's values was 0.63 eV off, against 1.03 eV for predicting no change, but among the metal oxides alone it was hardly better than predicting no change. Barriers for electrons failed the same check (1.6 eV off, no better than no change), and oxynitrides, the interface's own dipole and the other properties are unchecked.", "properties": {"barrier for holes": {"bar": "missed, with an error in a change of 0.63 eV, where 0.5 was allowed and predicting no change gives 1.03", "least_change_taken_as_resolved": "0.65 eV"}}, "failed": {"barrier for electrons": "an error in a change of 1.63 eV, against a bar of 0.50 and 1.60 for predicting no change"}}, "known_limit": "Against 12 measured cases on GaN and SiC, ten of this method's conduction edges were within about 0.8 eV, as often high as low. MgO's was about 3 eV too low, and that of an oxide of Al and Ti 1.5 eV too high. So a change in the barrier for electrons between insulators was no better than predicting none. Where our DFT code holds a lanthanide's 4f shell in the core, it uses pslibrary's PAW files with an added f projector. That projector was set by agreement with VASP, so a repeat in VASP isn't wholly independent.", "caveats": ["The learned potential treated Pr as La. DFT has Pr with its 4f shell in the core, so the edges leave out any 4f levels.", "By our own rule, a cell is partly crystallised if its cations' strongest Bragg peak is over half a perfect crystal's. Glassy ones have 0.15 to 0.4 of it, and some lie between.", "The hybrid's gaps of these glasses can miss those of real films by about 2 eV either way. Silica's is 9.9 eV against a measured 8.9 (Afanas'ev and Stesmans, 2000), and MgO's barriers on GaN are 2.3 eV for holes and 0.1 for electrons, against a measured 1.2 and 2.8 (Supardan and colleagues, 2019)."], "quench_ps": 13.8, "partly_crystallised": false, "strongest_bragg_peak_of_the_cations": 0.275, "barriers_ev": {"electrons": 2.067, "holes": 0.123}, "r2scan_gap_at_one_k_point_ev": 1.789, "largest_force_left_ev_angstrom": 0.111, "structure_from_learned_potential": {"lattice_angstrom": [[9.567, 5.524, 0.0], [-9.567, 5.524, 0.0], [0.0, 0.0, 47.165]], "sites_fractional": [["Ga", 0.0057, 0.5051, 0.5947], ["Ga", 0.1678, 0.8347, 0.5927], ["Ga", 0.9991, 0.9971, 0.5957], ["Ga", 0.1637, 0.3313, 0.5975], ["Ga", 0.3375, 0.6658, 0.5936], ["Ga", 0.3316, 0.1682, 0.5966], ["Ga", 0.5014, 0.4974, 0.5946], ["Ga", 0.666, 0.8299, 0.5962], ["Ga", 0.5012, 0.9968, 0.5922], ["Ga", 0.6683, 0.3317, 0.5957], ["Ga", 0.8337, 0.6653, 0.5924], ["Ga", 0.8342, 0.1634, 0.5927], ["N", 0.171, 0.6691, 0.5804], ["N", 0.3345, 0.0025, 0.5817], ["N", 0.1644, 0.1653, 0.5823], ["N", 0.3326, 0.4948, 0.5822], ["N", 0.5027, 0.8306, 0.5802], ["N", 0.5008, 0.3305, 0.5819], ["N", 0.6668, 0.6661, 0.5811], ["N", 0.8334, 0.9946, 0.5813], ["N", 0.668, 0.1679, 0.5807], ["N", 0.835, 0.498, 0.5814], ["N", 0.0001, 0.8326, 0.5806], ["N", 0.0007, 0.335, 0.5818], ["Ga", 0.1672, 0.6667, 0.5393], ["Ga", 0.3336, 0.0011, 0.5398], ["Ga", 0.1664, 0.1667, 0.5406], ["Ga", 0.3328, 0.4985, 0.5402], ["Ga", 0.5007, 0.8327, 0.5392], ["Ga", 0.5, 0.3326, 0.5402], ["Ga", 0.6662, 0.6671, 0.5396], ["Ga", 0.8332, 0.9984, 0.5398], ["Ga", 0.6671, 0.1677, 0.5394], ["Ga", 0.8334, 0.499, 0.5397], ["Ga", 0.0, 0.8339, 0.5392], ["Ga", 0.0009, 0.3339, 0.5401], ["N", 0.0, 0.5, 0.5262], ["N", 0.1667, 0.8333, 0.5262], ["N", 0.0, 0.0, 0.5262], ["N", 0.1667, 0.3333, 0.5262], ["N", 0.3333, 0.6667, 0.5262], ["N", 0.3333, 0.1667, 0.5262], ["N", 0.5, 0.5, 0.5262], ["N", 0.6667, 0.8333, 0.5262], ["N", 0.5, 0.0, 0.5262], ["N", 0.6667, 0.3333, 0.5262], ["N", 0.8333, 0.6667, 0.5262], ["N", 0.8333, 0.1667, 0.5262], ["Ga", 0.0, 0.5, 0.4847], ["Ga", 0.1667, 0.8333, 0.4847], ["Ga", 0.0, 0.0, 0.4847], ["Ga", 0.1667, 0.3333, 0.4847], ["Ga", 0.3333, 0.6667, 0.4847], ["Ga", 0.3333, 0.1667, 0.4847], ["Ga", 0.5, 0.5, 0.4847], ["Ga", 0.6667, 0.8333, 0.4847], ["Ga", 0.5, 0.0, 0.4847], ["Ga", 0.6667, 0.3333, 0.4847], ["Ga", 0.8333, 0.6667, 0.4847], ["Ga", 0.8333, 0.1667, 0.4847], ["N", 0.1667, 0.6667, 0.4712], ["N", 0.3333, 1.0, 0.4712], ["N", 0.1667, 0.1667, 0.4712], ["N", 0.3333, 0.5, 0.4712], ["N", 0.5, 0.8333, 0.4712], ["N", 0.5, 0.3333, 0.4712], ["N", 0.6667, 0.6667, 0.4712], ["N", 0.8333, 1.0, 0.4712], ["N", 0.6667, 0.1667, 0.4712], ["N", 0.8333, 0.5, 0.4712], ["N", 0.0, 0.8333, 0.4712], ["N", 1.0, 0.3333, 0.4712], ["Ga", 0.1667, 0.6667, 0.4297], ["Ga", 0.3333, 1.0, 0.4297], ["Ga", 0.1667, 0.1667, 0.4297], ["Ga", 0.3333, 0.5, 0.4297], ["Ga", 0.5, 0.8333, 0.4297], ["Ga", 0.5, 0.3333, 0.4297], ["Ga", 0.6667, 0.6667, 0.4297], ["Ga", 0.8333, 1.0, 0.4297], ["Ga", 0.6667, 0.1667, 0.4297], ["Ga", 0.8333, 0.5, 0.4297], ["Ga", 0.0, 0.8333, 0.4297], ["Ga", 1.0, 0.3333, 0.4297], ["N", 0.0, 0.5, 0.4161], ["N", 0.1667, 0.8333, 0.4161], ["N", 0.0, 0.0, 0.4161], ["N", 0.1667, 0.3333, 0.4161], ["N", 0.3333, 0.6667, 0.4161], ["N", 0.3333, 0.1667, 0.4161], ["N", 0.5, 0.5, 0.4161], ["N", 0.6667, 0.8333, 0.4161], ["N", 0.5, 0.0, 0.4161], ["N", 0.6667, 0.3333, 0.4161], ["N", 0.8333, 0.6667, 0.4161], ["N", 0.8333, 0.1667, 0.4161], ["Ga", 0.0, 0.5, 0.3746], ["Ga", 0.1667, 0.8333, 0.3746], ["Ga", 0.0, 0.0, 0.3746], ["Ga", 0.1667, 0.3333, 0.3746], ["Ga", 0.3333, 0.6667, 0.3746], ["Ga", 0.3333, 0.1667, 0.3746], ["Ga", 0.5, 0.5, 0.3746], ["Ga", 0.6667, 0.8333, 0.3746], ["Ga", 0.5, 0.0, 0.3746], ["Ga", 0.6667, 0.3333, 0.3746], ["Ga", 0.8333, 0.6667, 0.3746], ["Ga", 0.8333, 0.1667, 0.3746], ["N", 0.1667, 0.6667, 0.361], ["N", 0.3333, 1.0, 0.361], ["N", 0.1667, 0.1667, 0.361], ["N", 0.3333, 0.5, 0.361], ["N", 0.5, 0.8333, 0.361], ["N", 0.5, 0.3333, 0.361], ["N", 0.6667, 0.6667, 0.361], ["N", 0.8333, 1.0, 0.361], ["N", 0.6667, 0.1667, 0.361], ["N", 0.8333, 0.5, 0.361], ["N", 0.0, 0.8333, 0.361], ["N", 1.0, 0.3333, 0.361], ["H", 0.3333, 1.0, 0.3394], ["H", 0.1667, 0.1667, 0.3394], ["H", 0.3333, 0.5, 0.3394], ["H", 0.5, 0.8333, 0.3394], ["H", 0.6667, 0.6667, 0.3394], ["H", 0.6667, 0.1667, 0.3394], ["H", 0.8333, 0.5, 0.3394], ["H", 0.0, 0.8333, 0.3394], ["H", 1.0, 0.3333, 0.3394], ["Ga", 0.0013, 0.5004, 0.9978], ["Ga", 0.1747, 0.8368, 0.0007], ["Ga", 0.0073, 0.0033, 0.9994], ["Ga", 0.1721, 0.3324, 0.9979], ["Ga", 0.3326, 0.6692, 0.9996], ["Ga", 0.3322, 0.1663, 0.0006], ["Ga", 0.4965, 0.4981, 0.01], ["Ga", 0.6562, 0.8264, 0.9997], ["Ga", 0.5037, 0.0044, 0.9998], ["Ga", 0.6659, 0.3415, 0.9979], ["Ga", 0.8364, 0.667, 0.0087], ["Ga", 0.8395, 0.1687, 0.9995], ["N", 0.1643, 0.6658, 0.0135], ["N", 0.3377, 0.0031, 0.0147], ["N", 0.1683, 0.1682, 0.0143], ["N", 0.3324, 0.5024, 0.0145], ["N", 0.4982, 0.8359, 0.014], ["N", 0.4994, 0.3325, 0.0146], ["N", 0.6675, 0.6655, 0.0146], ["N", 0.8313, 0.9942, 0.0121], ["N", 0.6712, 0.1741, 0.012], ["N", 0.8351, 0.4993, 0.0139], ["N", 0.0037, 0.8343, 0.0137], ["N", 0.0062, 0.3365, 0.0125], ["Ga", 0.1658, 0.6661, 0.0547], ["Ga", 0.3344, 0.0003, 0.0554], ["Ga", 0.1671, 0.1676, 0.0552], ["Ga", 0.3296, 0.5, 0.0562], ["Ga", 0.4992, 0.8339, 0.0551], ["Ga", 0.5, 0.3302, 0.0563], ["Ga", 0.6672, 0.6688, 0.0574], ["Ga", 0.8334, 0.9998, 0.0543], ["Ga", 0.6674, 0.1672, 0.0542], ["Ga", 0.834, 0.497, 0.0558], ["Ga", 0.0034, 0.8364, 0.056], ["Ga", 0.0012, 0.3339, 0.0542], ["N", 0.0, 0.5, 0.0686], ["N", 0.1667, 0.8333, 0.0686], ["N", 0.0, 0.0, 0.0686], ["N", 0.1667, 0.3333, 0.0686], ["N", 0.3333, 0.6667, 0.0686], ["N", 0.3333, 0.1667, 0.0686], ["N", 0.5, 0.5, 0.0686], ["N", 0.6667, 0.8333, 0.0686], ["N", 0.5, 0.0, 0.0686], ["N", 0.6667, 0.3333, 0.0686], ["N", 0.8333, 0.6667, 0.0686], ["N", 0.8333, 0.1667, 0.0686], ["Ga", 0.0, 0.5, 0.1101], ["Ga", 0.1667, 0.8333, 0.1101], ["Ga", 0.0, 0.0, 0.1101], ["Ga", 0.1667, 0.3333, 0.1101], ["Ga", 0.3333, 0.6667, 0.1101], ["Ga", 0.3333, 0.1667, 0.1101], ["Ga", 0.5, 0.5, 0.1101], ["Ga", 0.6667, 0.8333, 0.1101], ["Ga", 0.5, 0.0, 0.1101], ["Ga", 0.6667, 0.3333, 0.1101], ["Ga", 0.8333, 0.6667, 0.1101], ["Ga", 0.8333, 0.1667, 0.1101], ["N", 0.1667, 0.6667, 0.1237], ["N", 0.3333, 1.0, 0.1237], ["N", 0.1667, 0.1667, 0.1237], ["N", 0.3333, 0.5, 0.1237], ["N", 0.5, 0.8333, 0.1237], ["N", 0.5, 0.3333, 0.1237], ["N", 0.6667, 0.6667, 0.1237], ["N", 0.8333, 1.0, 0.1237], ["N", 0.6667, 0.1667, 0.1237], ["N", 0.8333, 0.5, 0.1237], ["N", 0.0, 0.8333, 0.1237], ["N", 1.0, 0.3333, 0.1237], ["Ga", 0.1667, 0.6667, 0.1652], ["Ga", 0.3333, 1.0, 0.1652], ["Ga", 0.1667, 0.1667, 0.1652], ["Ga", 0.3333, 0.5, 0.1652], ["Ga", 0.5, 0.8333, 0.1652], ["Ga", 0.5, 0.3333, 0.1652], ["Ga", 0.6667, 0.6667, 0.1652], ["Ga", 0.8333, 1.0, 0.1652], ["Ga", 0.6667, 0.1667, 0.1652], ["Ga", 0.8333, 0.5, 0.1652], ["Ga", 0.0, 0.8333, 0.1652], ["Ga", 1.0, 0.3333, 0.1652], ["N", 0.0, 0.5, 0.1788], ["N", 0.1667, 0.8333, 0.1788], ["N", 0.0, 0.0, 0.1788], ["N", 0.1667, 0.3333, 0.1788], ["N", 0.3333, 0.6667, 0.1788], ["N", 0.3333, 0.1667, 0.1788], ["N", 0.5, 0.5, 0.1788], ["N", 0.6667, 0.8333, 0.1788], ["N", 0.5, 0.0, 0.1788], ["N", 0.6667, 0.3333, 0.1788], ["N", 0.8333, 0.6667, 0.1788], ["N", 0.8333, 0.1667, 0.1788], ["Ga", 0.0, 0.5, 0.2203], ["Ga", 0.1667, 0.8333, 0.2203], ["Ga", 0.0, 0.0, 0.2203], ["Ga", 0.1667, 0.3333, 0.2203], ["Ga", 0.3333, 0.6667, 0.2203], ["Ga", 0.3333, 0.1667, 0.2203], ["Ga", 0.5, 0.5, 0.2203], ["Ga", 0.6667, 0.8333, 0.2203], ["Ga", 0.5, 0.0, 0.2203], ["Ga", 0.6667, 0.3333, 0.2203], ["Ga", 0.8333, 0.6667, 0.2203], ["Ga", 0.8333, 0.1667, 0.2203], ["N", 0.1667, 0.6667, 0.2338], ["N", 0.3333, 1.0, 0.2338], ["N", 0.1667, 0.1667, 0.2338], ["N", 0.3333, 0.5, 0.2338], ["N", 0.5, 0.8333, 0.2338], ["N", 0.5, 0.3333, 0.2338], ["N", 0.6667, 0.6667, 0.2338], ["N", 0.8333, 1.0, 0.2338], ["N", 0.6667, 0.1667, 0.2338], ["N", 0.8333, 0.5, 0.2338], ["N", 0.0, 0.8333, 0.2338], ["N", 1.0, 0.3333, 0.2338], ["H", 0.3333, 1.0, 0.2555], ["H", 0.1667, 0.1667, 0.2555], ["H", 0.3333, 0.5, 0.2555], ["H", 0.5, 0.8333, 0.2555], ["H", 0.6667, 0.6667, 0.2555], ["H", 0.6667, 0.1667, 0.2555], ["H", 0.8333, 0.5, 0.2555], ["H", 0.0, 0.8333, 0.2555], ["H", 1.0, 0.3333, 0.2555], ["O", 0.6836, 0.1559, 0.8087], ["O", 0.931, 0.457, 0.7952], ["Pr", 0.4667, 0.1167, 0.6627], ["O", 0.21, 0.3374, 0.9601], ["Pr", 0.6583, 0.3447, 0.7862], ["O", 0.5212, 0.9339, 0.7493], ["O", 0.6173, 0.777, 0.9623], ["O", 0.6028, 0.7621, 0.7093], ["O", 0.7168, 0.4881, 0.7391], ["O", 0.1603, 0.6377, 0.8442], ["O", 0.415, 0.591, 0.9116], ["Pr", 0.2012, 0.8438, 0.8636], ["O", 0.3368, 0.0243, 0.9111], ["O", 0.809, 0.3156, 0.8902], ["Pr", 0.8966, 0.2204, 0.7951], ["Pr", 0.9158, 0.4852, 0.8518], ["O", 0.9469, 0.7264, 0.7641], ["Pr", 0.2577, 0.1668, 0.8091], ["O", 0.8374, 0.662, 0.6329], ["Pr", 0.9502, 0.5008, 0.7431], ["O", 0.3309, 0.6684, 0.6326], ["O", 0.9924, 0.3212, 0.8387], ["Al", 0.692, 0.4164, 0.7047], ["O", 0.1604, 0.7603, 0.7299], ["O", 0.8874, 0.962, 0.7371], ["O", 0.6669, 0.0643, 0.6788], ["Al", 0.9897, 0.8078, 0.647], ["O", 0.8531, 0.4305, 0.697], ["O", 0.6905, 0.0143, 0.9102], ["Al", 0.3449, 0.0141, 0.9481], ["O", 0.0276, 0.268, 0.695], ["Al", 0.6647, 0.5457, 0.8349], ["Pr", 0.9013, 0.1476, 0.8731], ["Al", 0.192, 0.6866, 0.6453], ["O", 0.6207, 0.5703, 0.801], ["O", 0.2093, 0.7022, 0.9107], ["Pr", 0.3698, 0.7048, 0.7342], ["Pr", 0.5603, 0.5244, 0.9354], ["O", 0.4215, 0.9967, 0.8473], ["Pr", 0.4774, 0.9594, 0.7994], ["O", 0.3324, 0.2252, 0.8543], ["Pr", 0.722, 0.2297, 0.9346], ["O", 0.0337, 0.1086, 0.7858], ["O", 0.346, 0.1607, 0.9624], ["Pr", 0.1619, 0.4816, 0.9307], ["O", 0.6633, 0.3819, 0.9604], ["O", 0.3196, 0.6567, 0.9619], ["O", 0.3237, 0.1711, 0.6359], ["Al", 0.6853, 0.5109, 0.6464], ["O", 0.5357, 0.5116, 0.6334], ["O", 0.4441, 0.3419, 0.9061], ["O", 0.657, 0.3824, 0.8368], ["Pr", 0.9061, 0.8495, 0.8043], ["Pr", 0.7216, 0.0462, 0.7246], ["Al", 0.4472, 0.5044, 0.7893], ["O", 0.1364, 0.3107, 0.8969], ["O", 0.9771, 0.6977, 0.8856], ["Pr", 0.1874, 0.5524, 0.8029], ["O", 0.8385, 0.9545, 0.8419], ["O", 0.1988, 0.8616, 0.9621], ["O", 0.4389, 0.1318, 0.7845], ["Pr", 0.1429, 0.1588, 0.6652], ["O", 0.8512, 0.1666, 0.9608], ["O", 0.7973, 0.253, 0.7523], ["Pr", 0.4761, 0.6312, 0.6672], ["O", 0.498, 0.0131, 0.96], ["Pr", 0.5065, 0.2014, 0.8721], ["O", 0.177, 0.2109, 0.7297], ["Pr", 0.9212, 0.3316, 0.6614], ["O", 0.6527, 0.8349, 0.636], ["O", 0.6779, 0.3524, 0.636], ["O", 0.0017, 0.9656, 0.6352], ["Pr", 0.8248, 0.7846, 0.8767], ["Al", 0.0555, 0.0685, 0.7506], ["Pr", 0.1973, 0.1666, 0.9241], ["O", 0.4178, 0.3511, 0.7716], ["O", 0.1374, 0.3117, 0.6361], ["Al", 0.132, 0.8199, 0.7625], ["O", 0.0283, 0.0022, 0.9613], ["Al", 0.6682, 0.996, 0.6454], ["O", 0.146, 0.8141, 0.6328], ["Pr", 0.8209, 0.9475, 0.94], ["O", 0.6728, 0.5381, 0.6828], ["O", 0.1382, 0.4563, 0.7475], ["Pr", 0.3761, 0.1769, 0.7376], ["Pr", 0.01, 0.7018, 0.9327], ["O", 0.9727, 0.0076, 0.9007], ["O", 0.8205, 0.137, 0.6313], ["O", 0.8458, 0.6651, 0.8361], ["Pr", 0.4479, 0.8079, 0.9252], ["O", 0.2355, 0.7755, 0.7839], ["O", 0.0374, 0.5337, 0.634], ["Pr", 0.7911, 0.7276, 0.7213], ["O", 0.4157, 0.636, 0.7765], ["O", 0.1629, 0.9933, 0.7592], ["Al", 0.1655, 0.3627, 0.7197], ["O", 0.598, 0.5851, 0.8647], ["O", 0.9853, 0.5036, 0.9588], ["Al", 0.1686, 0.8352, 0.6966], ["O", 0.3165, 0.4924, 0.7022], ["O", 0.1112, 0.9356, 0.8266], ["O", 0.3193, 0.4341, 0.8175], ["O", 0.548, 0.2515, 0.7031], ["O", 0.9988, 0.8003, 0.6843], ["O", 0.7842, 0.704, 0.9259], ["Pr", 0.3514, 0.4401, 0.8691], ["O", 0.2417, 0.7436, 0.6798], ["O", 0.2715, 0.0202, 0.6946], ["O", 0.5189, 0.993, 0.6307]]}, "structure_after_r2scan": {"lattice_angstrom": [[9.567, 5.524, 0.0], [-9.567, 5.524, 0.0], [0.0, 0.0, 47.165]], "sites_fractional": [["Ga", 0.0043, 0.5041, 0.5952], ["Ga", 0.1655, 0.8339, 0.5929], ["Ga", 0.9981, 0.9975, 0.5958], ["Ga", 0.1616, 0.3302, 0.5977], ["Ga", 0.3363, 0.666, 0.5943], ["Ga", 0.3303, 0.1684, 0.597], ["Ga", 0.4995, 0.498, 0.5951], ["Ga", 0.6648, 0.8311, 0.5968], ["Ga", 0.4988, 0.9971, 0.5926], ["Ga", 0.6662, 0.3315, 0.5962], ["Ga", 0.8318, 0.6648, 0.5925], ["Ga", 0.8328, 0.1643, 0.5928], ["N", 0.1697, 0.6686, 0.5806], ["N", 0.332, 0.002, 0.5817], ["N", 0.1634, 0.1648, 0.5822], ["N", 0.3312, 0.4953, 0.5824], ["N", 0.5013, 0.831, 0.5804], ["N", 0.4996, 0.3313, 0.582], ["N", 0.6654, 0.6669, 0.5813], ["N", 0.8323, 0.9953, 0.5814], ["N", 0.666, 0.168, 0.5807], ["N", 0.8338, 0.4979, 0.5816], ["N", 0.9983, 0.8323, 0.5806], ["N", 0.9994, 0.335, 0.5816], ["Ga", 0.1672, 0.6667, 0.5396], ["Ga", 0.3332, 0.0012, 0.54], ["Ga", 0.1663, 0.1667, 0.5407], ["Ga", 0.3326, 0.4986, 0.5406], ["Ga", 0.5005, 0.8327, 0.5396], ["Ga", 0.4998, 0.3327, 0.5405], ["Ga", 0.6659, 0.6673, 0.54], ["Ga", 0.8331, 0.9984, 0.5401], ["Ga", 0.6668, 0.1678, 0.5397], ["Ga", 0.8333, 0.4989, 0.5401], ["Ga", 0.9997, 0.8339, 0.5394], ["Ga", 0.0008, 0.334, 0.5402], ["N", 0.0, 0.5, 0.5262], ["N", 0.1667, 0.8333, 0.5262], ["N", 0.0, 0.0, 0.5262], ["N", 0.1667, 0.3333, 0.5262], ["N", 0.3333, 0.6667, 0.5262], ["N", 0.3333, 0.1667, 0.5262], ["N", 0.5, 0.5, 0.5262], ["N", 0.6667, 0.8333, 0.5262], ["N", 0.5, 0.0, 0.5262], ["N", 0.6667, 0.3333, 0.5262], ["N", 0.8333, 0.6667, 0.5262], ["N", 0.8333, 0.1667, 0.5262], ["Ga", 0.0, 0.5, 0.4847], ["Ga", 0.1667, 0.8333, 0.4847], ["Ga", 0.0, 0.0, 0.4847], ["Ga", 0.1667, 0.3333, 0.4847], ["Ga", 0.3333, 0.6667, 0.4847], ["Ga", 0.3333, 0.1667, 0.4847], ["Ga", 0.5, 0.5, 0.4847], ["Ga", 0.6667, 0.8333, 0.4847], ["Ga", 0.5, 0.0, 0.4847], ["Ga", 0.6667, 0.3333, 0.4847], ["Ga", 0.8333, 0.6667, 0.4847], ["Ga", 0.8333, 0.1667, 0.4847], ["N", 0.1667, 0.6667, 0.4712], ["N", 0.3333, 1.0, 0.4712], ["N", 0.1667, 0.1667, 0.4712], ["N", 0.3333, 0.5, 0.4712], ["N", 0.5, 0.8333, 0.4712], ["N", 0.5, 0.3333, 0.4712], ["N", 0.6667, 0.6667, 0.4712], ["N", 0.8333, 1.0, 0.4712], ["N", 0.6667, 0.1667, 0.4712], ["N", 0.8333, 0.5, 0.4712], ["N", 0.0, 0.8333, 0.4712], ["N", 1.0, 0.3333, 0.4712], ["Ga", 0.1667, 0.6667, 0.4297], ["Ga", 0.3333, 1.0, 0.4297], ["Ga", 0.1667, 0.1667, 0.4297], ["Ga", 0.3333, 0.5, 0.4297], ["Ga", 0.5, 0.8333, 0.4297], ["Ga", 0.5, 0.3333, 0.4297], ["Ga", 0.6667, 0.6667, 0.4297], ["Ga", 0.8333, 1.0, 0.4297], ["Ga", 0.6667, 0.1667, 0.4297], ["Ga", 0.8333, 0.5, 0.4297], ["Ga", 0.0, 0.8333, 0.4297], ["Ga", 1.0, 0.3333, 0.4297], ["N", 0.0, 0.5, 0.4161], ["N", 0.1667, 0.8333, 0.4161], ["N", 0.0, 0.0, 0.4161], ["N", 0.1667, 0.3333, 0.4161], ["N", 0.3333, 0.6667, 0.4161], ["N", 0.3333, 0.1667, 0.4161], ["N", 0.5, 0.5, 0.4161], ["N", 0.6667, 0.8333, 0.4161], ["N", 0.5, 0.0, 0.4161], ["N", 0.6667, 0.3333, 0.4161], ["N", 0.8333, 0.6667, 0.4161], ["N", 0.8333, 0.1667, 0.4161], ["Ga", 0.0, 0.5, 0.3746], ["Ga", 0.1667, 0.8333, 0.3746], ["Ga", 0.0, 0.0, 0.3746], ["Ga", 0.1667, 0.3333, 0.3746], ["Ga", 0.3333, 0.6667, 0.3746], ["Ga", 0.3333, 0.1667, 0.3746], ["Ga", 0.5, 0.5, 0.3746], ["Ga", 0.6667, 0.8333, 0.3746], ["Ga", 0.5, 0.0, 0.3746], ["Ga", 0.6667, 0.3333, 0.3746], ["Ga", 0.8333, 0.6667, 0.3746], ["Ga", 0.8333, 0.1667, 0.3746], ["N", 0.1667, 0.6667, 0.361], ["N", 0.3333, 1.0, 0.361], ["N", 0.1667, 0.1667, 0.361], ["N", 0.3333, 0.5, 0.361], ["N", 0.5, 0.8333, 0.361], ["N", 0.5, 0.3333, 0.361], ["N", 0.6667, 0.6667, 0.361], ["N", 0.8333, 1.0, 0.361], ["N", 0.6667, 0.1667, 0.361], ["N", 0.8333, 0.5, 0.361], ["N", 0.0, 0.8333, 0.361], ["N", 1.0, 0.3333, 0.361], ["H", 0.3333, 1.0, 0.3394], ["H", 0.1667, 0.1667, 0.3394], ["H", 0.3333, 0.5, 0.3394], ["H", 0.5, 0.8333, 0.3394], ["H", 0.6667, 0.6667, 0.3394], ["H", 0.6667, 0.1667, 0.3394], ["H", 0.8333, 0.5, 0.3394], ["H", 0.0, 0.8333, 0.3394], ["H", 1.0, 0.3333, 0.3394], ["Ga", 0.0018, 0.5003, 0.9968], ["Ga", 0.1731, 0.8362, 0.0001], ["Ga", 0.0074, 0.0048, 0.9989], ["Ga", 0.172, 0.3321, 0.9973], ["Ga", 0.3322, 0.6695, 0.9994], ["Ga", 0.3314, 0.1661, 0.9998], ["Ga", 0.4959, 0.4983, 0.0083], ["Ga", 0.6559, 0.827, 0.9989], ["Ga", 0.502, 0.0038, 0.9991], ["Ga", 0.6653, 0.3415, 0.9969], ["Ga", 0.8355, 0.6668, 0.0074], ["Ga", 0.8381, 0.1684, 0.9987], ["N", 0.1634, 0.6658, 0.0135], ["N", 0.3368, 0.0026, 0.0143], ["N", 0.1689, 0.1689, 0.0143], ["N", 0.3321, 0.5023, 0.0143], ["N", 0.4984, 0.8367, 0.0138], ["N", 0.4991, 0.333, 0.0141], ["N", 0.6668, 0.6659, 0.0144], ["N", 0.831, 0.9949, 0.0121], ["N", 0.6698, 0.1738, 0.0116], ["N", 0.8349, 0.4993, 0.0134], ["N", 0.0027, 0.8347, 0.0135], ["N", 0.0055, 0.336, 0.012], ["Ga", 0.1655, 0.6661, 0.0544], ["Ga", 0.3344, 0.0003, 0.055], ["Ga", 0.1672, 0.1677, 0.0548], ["Ga", 0.3299, 0.4999, 0.0557], ["Ga", 0.4993, 0.8343, 0.0547], ["Ga", 0.4999, 0.3306, 0.0556], ["Ga", 0.6669, 0.6685, 0.0568], ["Ga", 0.8333, 0.9998, 0.0538], ["Ga", 0.6671, 0.1672, 0.0537], ["Ga", 0.834, 0.4972, 0.0551], ["Ga", 0.003, 0.8361, 0.0555], ["Ga", 0.0012, 0.3339, 0.0537], ["N", 0.0, 0.5, 0.0686], ["N", 0.1667, 0.8333, 0.0686], ["N", 0.0, 0.0, 0.0686], ["N", 0.1667, 0.3333, 0.0686], ["N", 0.3333, 0.6667, 0.0686], ["N", 0.3333, 0.1667, 0.0686], ["N", 0.5, 0.5, 0.0686], ["N", 0.6667, 0.8333, 0.0686], ["N", 0.5, 0.0, 0.0686], ["N", 0.6667, 0.3333, 0.0686], ["N", 0.8333, 0.6667, 0.0686], ["N", 0.8333, 0.1667, 0.0686], ["Ga", 0.0, 0.5, 0.1101], ["Ga", 0.1667, 0.8333, 0.1101], ["Ga", 0.0, 0.0, 0.1101], ["Ga", 0.1667, 0.3333, 0.1101], ["Ga", 0.3333, 0.6667, 0.1101], ["Ga", 0.3333, 0.1667, 0.1101], ["Ga", 0.5, 0.5, 0.1101], ["Ga", 0.6667, 0.8333, 0.1101], ["Ga", 0.5, 0.0, 0.1101], ["Ga", 0.6667, 0.3333, 0.1101], ["Ga", 0.8333, 0.6667, 0.1101], ["Ga", 0.8333, 0.1667, 0.1101], ["N", 0.1667, 0.6667, 0.1237], ["N", 0.3333, 1.0, 0.1237], ["N", 0.1667, 0.1667, 0.1237], ["N", 0.3333, 0.5, 0.1237], ["N", 0.5, 0.8333, 0.1237], ["N", 0.5, 0.3333, 0.1237], ["N", 0.6667, 0.6667, 0.1237], ["N", 0.8333, 1.0, 0.1237], ["N", 0.6667, 0.1667, 0.1237], ["N", 0.8333, 0.5, 0.1237], ["N", 0.0, 0.8333, 0.1237], ["N", 1.0, 0.3333, 0.1237], ["Ga", 0.1667, 0.6667, 0.1652], ["Ga", 0.3333, 1.0, 0.1652], ["Ga", 0.1667, 0.1667, 0.1652], ["Ga", 0.3333, 0.5, 0.1652], ["Ga", 0.5, 0.8333, 0.1652], ["Ga", 0.5, 0.3333, 0.1652], ["Ga", 0.6667, 0.6667, 0.1652], ["Ga", 0.8333, 1.0, 0.1652], ["Ga", 0.6667, 0.1667, 0.1652], ["Ga", 0.8333, 0.5, 0.1652], ["Ga", 0.0, 0.8333, 0.1652], ["Ga", 1.0, 0.3333, 0.1652], ["N", 0.0, 0.5, 0.1788], ["N", 0.1667, 0.8333, 0.1788], ["N", 0.0, 0.0, 0.1788], ["N", 0.1667, 0.3333, 0.1788], ["N", 0.3333, 0.6667, 0.1788], ["N", 0.3333, 0.1667, 0.1788], ["N", 0.5, 0.5, 0.1788], ["N", 0.6667, 0.8333, 0.1788], ["N", 0.5, 0.0, 0.1788], ["N", 0.6667, 0.3333, 0.1788], ["N", 0.8333, 0.6667, 0.1788], ["N", 0.8333, 0.1667, 0.1788], ["Ga", 0.0, 0.5, 0.2203], ["Ga", 0.1667, 0.8333, 0.2203], ["Ga", 0.0, 0.0, 0.2203], ["Ga", 0.1667, 0.3333, 0.2203], ["Ga", 0.3333, 0.6667, 0.2203], ["Ga", 0.3333, 0.1667, 0.2203], ["Ga", 0.5, 0.5, 0.2203], ["Ga", 0.6667, 0.8333, 0.2203], ["Ga", 0.5, 0.0, 0.2203], ["Ga", 0.6667, 0.3333, 0.2203], ["Ga", 0.8333, 0.6667, 0.2203], ["Ga", 0.8333, 0.1667, 0.2203], ["N", 0.1667, 0.6667, 0.2338], ["N", 0.3333, 1.0, 0.2338], ["N", 0.1667, 0.1667, 0.2338], ["N", 0.3333, 0.5, 0.2338], ["N", 0.5, 0.8333, 0.2338], ["N", 0.5, 0.3333, 0.2338], ["N", 0.6667, 0.6667, 0.2338], ["N", 0.8333, 1.0, 0.2338], ["N", 0.6667, 0.1667, 0.2338], ["N", 0.8333, 0.5, 0.2338], ["N", 0.0, 0.8333, 0.2338], ["N", 1.0, 0.3333, 0.2338], ["H", 0.3333, 1.0, 0.2555], ["H", 0.1667, 0.1667, 0.2555], ["H", 0.3333, 0.5, 0.2555], ["H", 0.5, 0.8333, 0.2555], ["H", 0.6667, 0.6667, 0.2555], ["H", 0.6667, 0.1667, 0.2555], ["H", 0.8333, 0.5, 0.2555], ["H", 0.0, 0.8333, 0.2555], ["H", 1.0, 0.3333, 0.2555], ["O", 0.6686, 0.1492, 0.8084], ["O", 0.9211, 0.4516, 0.795], ["Pr", 0.459, 0.1143, 0.6642], ["O", 0.2119, 0.3377, 0.9598], ["Pr", 0.6472, 0.3386, 0.7864], ["O", 0.5084, 0.9317, 0.7488], ["O", 0.6178, 0.7765, 0.9617], ["O", 0.5969, 0.7654, 0.7091], ["O", 0.7106, 0.4868, 0.7397], ["O", 0.1524, 0.6335, 0.8437], ["O", 0.4096, 0.5857, 0.9116], ["Pr", 0.1991, 0.8381, 0.8633], ["O", 0.3306, 0.0219, 0.9105], ["O", 0.7821, 0.3002, 0.8883], ["Pr", 0.8834, 0.2144, 0.7953], ["Pr", 0.906, 0.481, 0.8509], ["O", 0.936, 0.7277, 0.7635], ["Pr", 0.2497, 0.1671, 0.8079], ["O", 0.8326, 0.661, 0.6328], ["Pr", 0.9412, 0.4981, 0.744], ["O", 0.329, 0.6692, 0.6333], ["O", 0.9848, 0.3185, 0.8383], ["Al", 0.6863, 0.4179, 0.7053], ["O", 0.1453, 0.7529, 0.7293], ["O", 0.8801, 0.9634, 0.7361], ["O", 0.6641, 0.0725, 0.6788], ["Al", 0.984, 0.8064, 0.6471], ["O", 0.8462, 0.4303, 0.6971], ["O", 0.6863, 0.0068, 0.9098], ["Al", 0.3393, 0.0105, 0.9473], ["O", 0.0269, 0.2672, 0.694], ["Al", 0.6597, 0.5466, 0.8353], ["Pr", 0.8973, 0.1451, 0.8731], ["Al", 0.1882, 0.6848, 0.6459], ["O", 0.6103, 0.5711, 0.802], ["O", 0.2129, 0.7051, 0.9103], ["Pr", 0.3546, 0.7009, 0.7351], ["Pr", 0.5664, 0.5235, 0.9313], ["O", 0.4209, 0.987, 0.8475], ["Pr", 0.4592, 0.9536, 0.7986], ["O", 0.3264, 0.2206, 0.8531], ["Pr", 0.7091, 0.2169, 0.9334], ["O", 0.0239, 0.1055, 0.7854], ["O", 0.344, 0.158, 0.9618], ["Pr", 0.1693, 0.4841, 0.9299], ["O", 0.6605, 0.3806, 0.9595], ["O", 0.3198, 0.6601, 0.962], ["O", 0.3218, 0.1699, 0.636], ["Al", 0.6808, 0.5113, 0.6471], ["O", 0.5328, 0.5143, 0.6338], ["O", 0.4396, 0.3325, 0.9047], ["O", 0.6503, 0.3823, 0.8363], ["Pr", 0.9064, 0.8516, 0.8047], ["Pr", 0.7108, 0.039, 0.7247], ["Al", 0.438, 0.5028, 0.7899], ["O", 0.1336, 0.31, 0.8964], ["O", 0.9727, 0.6863, 0.8847], ["Pr", 0.1771, 0.5447, 0.8028], ["O", 0.8401, 0.9563, 0.8424], ["O", 0.1929, 0.8605, 0.9617], ["O", 0.425, 0.1288, 0.7836], ["Pr", 0.1379, 0.155, 0.6658], ["O", 0.8428, 0.1605, 0.9602], ["O", 0.7892, 0.2481, 0.7518], ["Pr", 0.4765, 0.6352, 0.6683], ["O", 0.4931, 0.0091, 0.9591], ["Pr", 0.5057, 0.1978, 0.8699], ["O", 0.1711, 0.2113, 0.7295], ["Pr", 0.9139, 0.3287, 0.6624], ["O", 0.6503, 0.8399, 0.6363], ["O", 0.6726, 0.3525, 0.6363], ["O", 0.9984, 0.9651, 0.6352], ["Pr", 0.83, 0.7845, 0.8762], ["Al", 0.0475, 0.0672, 0.7501], ["Pr", 0.1969, 0.1664, 0.9232], ["O", 0.4117, 0.3524, 0.7716], ["O", 0.1308, 0.3065, 0.6356], ["Al", 0.1207, 0.8163, 0.7619], ["O", 0.03, 0.0095, 0.9611], ["Al", 0.6628, 0.0001, 0.6458], ["O", 0.1375, 0.8086, 0.6326], ["Pr", 0.8219, 0.9456, 0.9391], ["O", 0.6708, 0.5434, 0.6833], ["O", 0.1305, 0.4557, 0.7469], ["Pr", 0.3668, 0.1785, 0.7377], ["Pr", 0.0113, 0.6978, 0.9317], ["O", 0.9731, 0.0062, 0.9004], ["O", 0.8134, 0.1406, 0.6311], ["O", 0.8406, 0.6638, 0.8355], ["Pr", 0.4491, 0.8062, 0.925], ["O", 0.2232, 0.7654, 0.7819], ["O", 0.0347, 0.5295, 0.6345], ["Pr", 0.7872, 0.7275, 0.7215], ["O", 0.4025, 0.6322, 0.7775], ["O", 0.1543, 0.9909, 0.7579], ["Al", 0.1605, 0.3638, 0.7193], ["O", 0.5989, 0.5847, 0.8665], ["O", 0.9889, 0.5029, 0.9579], ["Al", 0.1599, 0.8353, 0.6967], ["O", 0.3106, 0.4973, 0.7021], ["O", 0.1136, 0.9314, 0.8257], ["O", 0.3087, 0.4284, 0.8177], ["O", 0.5366, 0.2582, 0.7027], ["O", 0.9903, 0.8007, 0.6843], ["O", 0.7927, 0.7097, 0.9258], ["Pr", 0.3469, 0.431, 0.8685], ["O", 0.2396, 0.7508, 0.6796], ["O", 0.2613, 0.0202, 0.6942], ["O", 0.5132, 0.9952, 0.631]]}, "definitions": "The barrier for holes is the channel's valence edge less the insulator's, and that for electrons is the insulator's conduction edge less the channel's. By our own rule, the glass's valence edge passes over one filled level for every 20 anions, which in oxides usually puts it 0.2 to 0.7 eV under the highest, and with nitrogen can put it further. Its conduction edge passes over up to as many empty levels that are spread over fewer than ten atoms.", "run_times": ["r²SCAN and HSE06 on the channel's crystal in our DFT code (4 atoms): 11 s on 16 vCPUs (Intel Xeon).", "melt, quench and vibrations of the glass with PET-MAD, 6 runs (100 atoms): 1,704 to 2,248 s each on 4 vCPUs (AMD EPYC).", "r²SCAN relaxation of the glass in our DFT code, 6 runs (100 atoms): 174 to 504 s each on 16 vCPUs (AMD EPYC).", "levels of the glass in our DFT code, once with HSE06 and twice with dielectric-dependent PBE0, 6 runs (100 atoms): 369 to 970 s each on 16 vCPUs (AMD EPYC, Intel Xeon).", "melt and quench of the insulator on the channel with PET-MAD, 10 runs (277 atoms): 796 to 1,995 s each on 16 vCPUs (AMD EPYC).", "r²SCAN relaxation of the stack in our DFT code, 10 runs (367 atoms): 469 to 1,145 s each on 16 vCPUs (Intel Xeon)."]}